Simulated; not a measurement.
{"formula": "BaSrGa2Si2", "space_group": "P-3m1", "property": "surface energy and work function", "of": {"face": "(1 0 -1 0)", "termination": "half a plane of BaSr, with GaSi at 1.21 Å beneath it as cut"}, "method": {"name": "r²SCAN on a slab", "program": "dft", "known_error": "In our r²SCAN tests, work functions were 0.2 eV too low on average and up to 0.7 (37 faces of 16 crystals), and five elements' mean surface energies within 21% of measurement; compounds' are untested."}, "notes": ["The surface stress is rough: in our test on one face of a metal, it went from 0.8 to 1.9 N/m with the mesh and the thickness.", "The cut leaves half of one plane on each side, and a face that ends in a whole plane can have very different values.", "The cut breaks 7.2 Ba–Ba (4.20 Å), 7.2 Ba–Ga (3.50 Å), 7.2 Ba–Si (3.59 Å), 7.2 Sr–Ga (3.44 Å), 7.2 Sr–Si (3.36 Å) and 4.8 Ga–Si (2.43 Å) bonds per nm², for the two new faces together.", "The slab is bare and stoichiometric. A learned potential (PET-OMat) chose its cut and starting positions, from which r²SCAN relaxed it. A reconstruction may have been missed, and no other thickness was tried."], "caution": "Some of these results are doubtful; see the notes after them.", "structure": {"cell": {"a": 4.197, "c": 9.944}, "sites": [["Ba", "1a", 0, 0, 0], ["Sr", "1b", 0, 0, 0.5], ["Ga", "2d", "1/3", "2/3", 0.2546], ["Si", "2d", "1/3", "2/3", 0.7343]], "relaxed_in": "r²SCAN", "starting_structure": "a calculated one from the Alexandria database", "slab": {"atoms": 48, "thickness_A": 14.5, "surface_cell": {"a": 8.39, "b": 9.94, "gamma": 90.0}}}, "values": {"surface_energy_J_per_m2": 0.9, "work_function_eV": 2.4, "tensile_surface_stress_averaged_over_directions_N_per_m": 1.4, "outer_atoms_move_out_from_slab_middle_A": {"Sr": 0.0, "Ba": 0.15}}, "ground_state": {"method": "r²SCAN", "program": "dft", "energy_above_hull_meV_per_atom": 2, "magnetic_order": "none"}, "notes_on_the_results": {"notes": ["Those differ slightly, which adds to the error of any difference between the runs, and can by itself fail a check.", "Another cut of this face gives 0.87 J/m²."]}, "run_times": {"this_property": ["The learned potential PET-OMat, first guess at the structure, which DFT may not use (6 atoms): 7 s on 4 vCPUs (AMD EPYC).", "The learned potential PET-OMat, screening and relaxations of candidate slabs, 3 runs (at most 112 atoms): from 18 s (1 face) to 3.2 min (13 faces) on 16 vCPUs (AMD EPYC), summing to 4.2 min.", "r²SCAN relaxation in a fixed cell, 5 runs (cell with vacuum): from 15 s (12 atoms, 81 k-points, 6 steps) to 1.8 min (48 atoms, 20 k-points, 7 steps) on 16 vCPUs (Intel Xeon), summing to 5.9 min.", "r²SCAN single point, 5 runs: from 33 s (12 atoms, 728 k-points) to 68 s (24 atoms, 78 k-points, cell with vacuum) on 16 vCPUs, summing to 4.0 min.", "r²SCAN single point, 4 runs: from 26 s (6 atoms, 1,183 k-points) to 1.7 min (6 atoms, 1,495 k-points) on 4 vCPUs (Intel Xeon), summing to 4.3 min.", "r²SCAN single point (24 atoms, 104 k-points, cell with vacuum): 86 s on 16 vCPUs (Intel Xeon).", "Together these used 4.4 vCPU-hours.", "These runs were for 5 cuts of its faces together."]}}